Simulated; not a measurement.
{"formula": "NbCrRuZn", "space_group": "F-43m", "property": "Mössbauer parameters", "of": {"nucleus": "99Ru"}, "method": {"name": "r²SCAN", "program": "dft", "known_error": "In our tests its isomer shifts missed 11 measured ones by 0.06 mm/s on average, of a range of 1.9."}, "notes": ["The parameters are for atoms at rest. Velocities are for the γ ray of 89.4 keV.", "The hyperfine field rests on the calculated magnetic order, leaves out its orbital and dipolar parts, which can be as large, and isn't given as a value. In our tests on two oxides, with parallel spins, it was 0.9 and 2.9 times the measured one.", "The isomer shift is against Ru metal, from the density at the nucleus by a straight line that is fitted to the measured shifts of 11 sites. Four of those are complex ions, which we calculated in salts of our own choice.", "The remaining notes are on the crystal's structure and ground state.", "r²SCAN puts the magnetic metals Cr, Fe and Co too low in energy beside many of their compounds, so one that has been made can seem unstable, most of all where that element is among its competing phases.", "r²SCAN can give a metal moments that are too large, or that the real one lacks, and can choose the wrong order."], "values": {"sites": {"Ru": {"isomer_shift_mm_per_s": -0.2, "quadrupole_coupling_mm_per_s": 0, "contact_hyperfine_field_T": null}}}, "structure": {"cell": {"a": 6.159}, "sites": [["Nb", "4a", 0, 0, 0], ["Cr", "4c", 0.25, 0.25, 0.25], ["Ru", "4d", 0.75, 0.75, 0.75], ["Zn", "4b", 0.5, 0.5, 0.5]], "relaxed_in": "r²SCAN", "starting_structure": "a calculated one from the Open Quantum Materials Database"}, "ground_state": {"method": "r²SCAN", "program": "dft", "energy_above_hull_meV_per_atom": 25, "magnetic_order": "ferromagnetic"}, "notes_on_the_results": {"notes": ["At Ru the calculation gives a contact hyperfine field of −33.0 T, counted as positive along the crystal's net spin moment.", "By Löwdin's projections, Ru's d orbitals hold 7.51 electrons. These counts move charge from anions to cations, so they compare only between sites with like neighbours, and to about 0.03 electron."]}, "run_times": {"this_property": ["r²SCAN single point with electric field gradients (4 atoms, 26×26×26 k-mesh, spin-polarised): 41 s on 16 vCPUs (AMD EPYC).", "r²SCAN single point with electric field gradients (4 atoms, 19×19×19 k-mesh, spin-polarised): 74 s on 4 vCPUs (AMD EPYC).", "r²SCAN single point (4 atoms, 15×15×15 k-mesh, spin-polarised): 48 s on 4 vCPUs (Intel Xeon).", "Together these used 19 vCPU-minutes."]}}